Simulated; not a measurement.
{"formula": "Cu2InGaTe2Se2", "space_group": "C2", "property": "Seebeck coefficient against doping and temperature", "of": {"carriers": "electrons"}, "method": {"name": "Boltzmann equation at a constant relaxation time, on r²SCAN's bands with spin–orbit coupling and without rVV10", "program": "The DFT code and BoltzTraP2 26.3.1", "known_error": "In our tests on 18 doped crystals with gaps under 1 eV in r²SCAN, it missed 76 measured coefficients by 24 μV/K in the median, and nine in ten by under 100."}, "notes": ["BoltzTraP2 interpolated the bands from 293 k-points that symmetry leaves distinct, and misses further points near the edges by about 2 meV.", "The undoped values hang on the gap, and the coefficient above all on the assumption that electrons and holes have the same relaxation time. At 300 K they hold only for a perfect crystal, since a real one's defects can outnumber so few carriers.", "Each mass is that of one parabolic band with as many electrons and the same conductivity or Seebeck coefficient. Those are of the electrons alone, and count the undoped crystal's own among them.", "The values without an axis are for grains of all orientations side by side. In so low a symmetry the axes are the conductivity's principal ones, which are found anew at each doping and temperature.", "While one sign of carrier conducts, the coefficient depends on how the relaxation time changes with energy, and not on its length. The second set of values has scattering in proportion to the density of states, which in doped crystals missed measurements by more, nearly always falling short, and sometimes had the wrong sign.", "Doping only moves the Fermi level in the static crystal's bands, which is crude at 10²¹ per cm³. Phonon drag and polarons are left out, and whether the crystal can be so doped or so heated isn't calculated.", "The remaining notes are on the crystal's structure and ground state.", "r²SCAN+rVV10 puts Cu's and Ag's filled d levels too high, so such a compound's gap is typically 0.6 to 1.1 eV too narrow, and can close.", "With spin–orbit coupling a gap in r²SCAN+rVV10 is usually too narrow, so it needn't be nearer the real one than the gap without."], "caution": "Some of these results are doubtful; see the notes after them.", "values": {"net_doping_per_cm3": [1e+18, 1e+19, 1e+20, 1e+21], "seebeck_coefficient_microvolt_per_K": {"300 K": [-150, -54, -46, null], "600 K": [-210, -111, -84, null], "900 K": [-147, -164, -120, null]}, "seebeck_coefficient_with_scattering_by_density_of_states_microvolt_per_K": {"300 K": [-88, -8, 24, null], "600 K": [-151, -30, 37, null], "900 K": [-128, -61, 30, null]}, "seebeck_coefficient_by_axis_microvolt_per_K": {"best conducting": {"300 K": [-150, -53, -45, null], "600 K": [-206, -110, -85, null], "900 K": [-139, -163, -124, null]}, "second": {"300 K": [-150, -53, -47, null], "600 K": [-213, -111, -87, null], "900 K": [-158, -167, -126, null]}, "third": {"300 K": [-151, -54, -45, null], "600 K": [-210, -111, -79, null], "900 K": [-146, -162, -110, null]}}, "conductivity_over_relaxation_time_1e18_per_ohm_m_s": {"300 K": [0.37, 2.4, 11, null], "600 K": [0.37, 2.2, 11, null], "900 K": [0.86, 2.0, 10, null]}, "conductivity_over_relaxation_time_by_axis_1e18_per_ohm_m_s": {"best conducting": {"300 K": [0.4, 2.6, 12, null], "600 K": [0.4, 2.4, 12, null], "900 K": [0.95, 2.1, 11, null]}, "second": {"300 K": [0.36, 2.3, 11, null], "600 K": [0.35, 2.1, 11, null], "900 K": [0.82, 1.9, 10, null]}, "third": {"300 K": [0.34, 2.2, 11, null], "600 K": [0.34, 2.0, 10, null], "900 K": [0.8, 1.8, 9.4, null]}}, "undoped_seebeck_coefficient_microvolt_per_K": {"300 K": -357, "600 K": -182, "900 K": -130}, "undoped_seebeck_coefficient_with_scattering_by_density_of_states_microvolt_per_K": {"300 K": -436, "600 K": -209, "900 K": -138}, "undoped_seebeck_coefficient_by_axis_microvolt_per_K": {"best conducting": {"300 K": -313, "600 K": -168, "900 K": -120}, "second": {"300 K": -400, "600 K": -200, "900 K": -144}, "third": {"300 K": -368, "600 K": -182, "900 K": -128}}, "undoped_conductivity_over_relaxation_time_1e18_per_ohm_m_s": {"300 K": 0.0052, "600 K": 0.19, "900 K": 0.78}, "undoped_conductivity_over_relaxation_time_by_axis_1e18_per_ohm_m_s": {"best conducting": {"300 K": 0.0059, "600 K": 0.21, "900 K": 0.86}, "second": {"300 K": 0.0048, "600 K": 0.18, "900 K": 0.74}, "third": {"300 K": 0.0047, "600 K": 0.18, "900 K": 0.73}}, "undoped_carriers_of_each_sign_per_cm3": {"300 K": 1.1e+16, "600 K": 5.5e+17, "900 K": 3.1e+18}, "fermi_level_above_the_conduction_band_bottom_eV": {"300 K": [0.05, 0.2, 0.48, null], "600 K": [0.01, 0.18, 0.46, null], "900 K": [0.03, 0.14, 0.42, null]}, "conductivity_mass_in_electron_masses": {"300 K": [0.077, 0.12, 0.25, null], "600 K": [0.097, 0.13, 0.25, null], "900 K": [0.13, 0.15, 0.27, null]}, "seebeck_mass_in_electron_masses": {"300 K": [0.061, 0.084, 0.33, null], "600 K": [0.073, 0.095, 0.32, null], "900 K": [0.1, 0.12, 0.33, null]}, "highest_power_factor_over_relaxation_time_1e10_W_per_m_K2_s": {"300 K": 2.6, "600 K": 9.1, "900 K": 19}, "doping_at_that_power_factor_per_cm3": {"300 K": 1e+20, "600 K": 1e+20, "900 K": 2e+20}, "seebeck_coefficient_at_that_power_factor_microvolt_per_K": {"300 K": -45, "600 K": -81, "900 K": -111}, "with_a_coefficient_of_at_least_100_microvolt_per_K": {"highest_power_factor_over_relaxation_time_1e10_W_per_m_K2_s": {"300 K": 0.84, "600 K": 2.7}, "doping_at_that_power_factor_per_cm3": {"300 K": 1e+18, "600 K": 1e+19}, "seebeck_coefficient_at_that_power_factor_microvolt_per_K": {"300 K": -130, "600 K": -100}}, "gap_of_these_bands_eV": 0.26}, "structure": {"cell": {"a": 8.336, "b": 11.744, "c": 5.893, "beta": 134.89}, "sites": [["Cu", "2a", 0, 0, 0], ["Cu", "2b", 0, 0.2748, 0.5], ["In", "2a", 0, 0.5055, 0], ["Ga", "2b", 0, 0.769, 0.5], ["Te", "4c", 0.2236, 0.1433, 0.9858], ["Se", "4c", 0.2354, 0.8826, 0.4725]], "relaxed_in": "r²SCAN+rVV10", "starting_structure": "a calculated one from the Materials Project"}, "ground_state": {"method": "r²SCAN+rVV10", "program": "dft", "energy_above_hull_meV_per_atom": 34, "magnetic_order": "none"}, "notes_on_the_results": {"notes": ["The undoped crystal's own electrons and holes change the coefficient by 10 μV/K or more up to 10¹⁸ per cm³ at 600 K and up to 10¹⁹ at 900 K, and the second set's often at heavier doping and lower temperature too. Those values hang on the gap, and on giving electrons and holes the same relaxation time. r²SCAN usually makes a gap too narrow. HSE06 gives these bands a gap of 0.84 eV.", "The bands have a gap of 0.26 eV, against a gap of 0.38 eV without spin–orbit coupling.", "Within 0.3 eV of their bottom, the conduction bands have minima at Γ (one valley).", "A null Seebeck coefficient at one doping is where the Fermi level would lie over 0.5 eV beyond the gap, which wasn't calculated.", "The highest power factor is sought among the dopings of 10¹⁷ to 10²¹ per cm³ that give the coefficient the carriers' own sign, and leave the Fermi level within 0.5 eV of the gap. At 300, 600 and 900 K it is still rising at one of those limits. At 300 and 600 K its coefficient is under 100 μV/K in size, so the carriers' own conduction of heat would leave a poor thermoelectric."]}, "run_times": {"this_property": ["r²SCAN single point, 2 runs (8 atoms): 21 s (48 k-points) and 23 s (200 k-points) on 4 vCPUs.", "r²SCAN single point with band energies (8 atoms, 128 k-points, bands at 180 k-points): 18 s on 16 vCPUs (AMD EPYC).", "r²SCAN single point with band energies (8 atoms, 128 k-points, bands at 5 k-points): 15 s on 4 vCPUs (AMD EPYC).", "r²SCAN+SOC single point with band energies, 4 runs (8 atoms, 96 k-points): from 32 s (bands at 35 k-points) to 65 s (bands at 139 k-points) on 16 vCPUs (AMD EPYC), summing to 3.2 min.", "BoltzTraP2, band interpolation and Boltzmann transport (8 atoms, 12 bands, 293 irreducible k-points): 21 s on 4 vCPUs (Intel Xeon).", "BoltzTraP2, band interpolation and search for valleys (8 atoms, 12 bands, 293 irreducible k-points): 17 s on 4 vCPUs (Intel Xeon).", "Together these used 62 vCPU-minutes."]}}